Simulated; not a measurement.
{"formula": "Cs3Na3CdCl8", "space_group": "R-3m", "property": "refractive index and optical absorption", "method": {"name": "r²SCAN+rVV10 by independent particles, moved to HSE06's gap, without excitons, local fields, phonons or spin–orbit coupling", "program": "dft", "known_error": "In our tests on 54 crystals with direct gaps over 1.2 eV, it missed the refractive index measured below the gap by 3% on average, while Abbe numbers were about a quarter too high, and absorption near the edge was often only half the measured."}, "notes": ["The onsets rest on HSE06's gap, which is too narrow in such halides, and leave out excitons, which lower a real edge and so take back part of that error. In our tests on five, that gap lay from 1.5 eV under the measured edge of absorption to 0.3 above it.", "The remaining notes are on the crystal's structure and ground state.", "The gap of a halide in r²SCAN+rVV10 is typically 25 to 35% too narrow, by our tests."], "structure": {"cell": {"a": 8.229, "c": 23.535}, "sites": [["Cs", "9d", 0.5, 0, 0.5], ["Na", "9e", 0.5, 0, 0], ["Cd", "3a", 0, 0, 0], ["Cl", "6c", 0, 0, 0.2692], ["Cl", "18h", 0.1571, 0.8429, 0.0616]], "relaxed_in": "r²SCAN+rVV10", "starting_structure": "a calculated one from the Alexandria database"}, "values": {"refractive_index_at_long_wavelengths": 1.62, "electronic_permittivity": 2.63, "refractive_index_at_589_nm": 1.64, "refractive_index_at_589_nm_by_polarisation": {"across c": 1.64, "along c": 1.65}, "birefringence_at_long_wavelengths": 0.013, "birefringence_at_589_nm": 0.014, "abbe_number": 45, "onset_of_direct_absorption_at_1_per_μm_eV": 5.51, "onset_above_band_gap_eV": 0.15, "onset_of_direct_absorption_at_10_per_μm_eV": 6.37, "direct_absorption_at_589_nm_per_μm": 0, "efficiency_of_an_ideal_solar_cell_0.5_μm_thick_by_direct_absorption_percent": 0.0}, "ground_state": {"method": "r²SCAN+rVV10", "program": "dft", "energy_above_hull_meV_per_atom": 69, "magnetic_order": "none"}, "notes_on_the_results": {"notes": ["Every transition is moved up by 0.81 eV, which makes the least direct gap 5.40 eV, as in HSE06. The band gap in HSE06 is 5.36 eV, and without phonons nothing is absorbed between the two.", "The transition across r²SCAN+rVV10's least direct gap, at Γ, is forbidden or nearly so: its Kane energy 2|p|²/m is under 0.01 eV. The first transition at that point whose mean Kane energy is 1 eV or more lies 0.09 eV higher.", "The polarisations' onsets lie close together: their spread, from where one reaches 1 per μm to where all do, is 0.03 eV.", "Up to 12 eV, the mean ε₂, smoothed by 0.1 eV, has peaks of 3.1 at 8.9 eV and 4.1 at 11.0 eV."]}, "run_times": {"this_property": ["HSE06 single point with band energies (15 atoms, 16 k-points, bands at 2 k-points): 21 s on 16 vCPUs (Intel Xeon).", "r²SCAN+rVV10 single point with independent-particle optics (15 atoms, 50 k-points, 146 bands, k·p interpolation between the k-points): 76 s on 4 vCPUs (Intel Xeon).", "r²SCAN+rVV10 single point with independent-particle optics (15 atoms, 50 k-points, 1 k-point for the optics, 44 empty bands): 40 s on 4 vCPUs (Intel Xeon).", "Together these used 13 vCPU-minutes."]}}